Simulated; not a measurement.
{"formula": "CaAg2S2", "space_group": "P-3m1", "property": "relaxed structure and formation energy", "method": {"name": "r²SCAN", "program": "dft", "known_error": "On compounds other than oxides and halides in our tests, it missed measured formation enthalpies by 0.06 eV per atom and volumes by 1.6% on average. Its competing phases and elements may have used any of our builds. Put on one zero, their energies agreed within 0.13 meV per atom in nine of ten, but about one magnetic run in fifty ended in another state."}, "notes": ["A learned potential took the relaxation's first steps, and DFT finished it. No distortion of lower symmetry was looked for, except any that an order of spins or orbitals brings, so the crystal may be unstable against one.", "The hull is built from a list of measured and predicted phases of these elements, in the same method. Most of those were relaxed by a learned potential and then loosely by DFT, which in a few left the potential's cell as it was.", "In our tests the cohesive energies of 22 transition metals missed by 0.4 eV per atom on average, and a compound carries its elements' errors in proportion.", "The formation energy is relative to fcc Ag, fcc Ca and orthorhombic S₈.", "Our list of phases has no other structure of this formula, so none was compared.", "r²SCAN puts Cu's and Ag's filled d levels too high, so such a compound's gap is typically 0.6 to 1.1 eV too narrow, and can close."], "structure": {"cell": {"a": 4.175, "c": 6.862}, "sites": [["Ag", "2d", "1/3", "2/3", 0.3811], ["Ca", "1a", 0, 0, 0], ["S", "2d", "1/3", "2/3", 0.7755]], "relaxed_in": "r²SCAN", "before_relaxation": {"source": "a calculated one, made by putting other elements into a structure from the Materials Project or the Crystallography Open Database and relaxing it with the learned potential PET-OMat", "space_group": "P-3m1", "cell": {"a": 4.198, "c": 6.865}, "sites": [["Ag", "2d", "1/3", "2/3", 0.3761], ["Ca", "1a", 0, 0, 0], ["S", "2d", "1/3", "2/3", 0.7744]]}}, "values": {"formation_energy_eV_per_atom": -1.038, "energy_above_hull_meV_per_atom": 21, "cohesive_energy_eV_per_atom": 3.78, "band_gap_eV": 1.28, "gap_is_direct": true, "least_direct_gap_eV": 1.28, "density_g_per_cm3": 5.13, "volume_Å3_per_atom": 20.72, "magnetic_order": "none", "dimensions_of_bonding": 3, "is_polar": false, "nearest_neighbours_Å": {"Ag–S": 2.64, "Ca–S": 2.86}, "neighbours": {"Ag": "4 S (3 at 2.64 and 1 at 2.71 Å) and 3 Ag at 2.91 Å [AgS₄ tetrahedron, angles 105 to 114°]", "Ca": "6 S at 2.86 Å [CaS₆ octahedron, angles 86 to 94°]", "S": "4 Ag (3 at 2.64 and 1 at 2.71 Å) and 3 Ca at 2.86 Å"}, "shortest_distances_of_other_pairs_Å": {"Ag–Ca": 3.56}, "lowest_mixture_of_other_formulas": [{"formula": "Ag2S", "space_group": "Cmcm", "share_of_atoms": 0.6, "formation_energy_eV_per_atom": -0.125, "structure_is_from": "the Materials Project"}, {"formula": "CaS", "space_group": "Fm-3m", "share_of_atoms": 0.4, "formation_energy_eV_per_atom": -2.461, "structure_is_from": "the Materials Project"}], "energy_above_that_mixture_meV_per_atom": 21}, "notes_on_the_results": {"notes": ["Through its 4 S, Ag shares edges with 3 Ag and 3 Ca, and corners with 6 Ag (Ag–S–Ag 105°) and 6 Ca. Through its 6 S, Ca shares edges with 6 Ag and 6 Ca, and corners with 12 Ag.", "The relaxed crystal is itself among the listed phases, one built by analogy.", "No moments survive from a start with parallel spins.", "The band gap is direct, at Γ. The valence bands are as high at a point near k = (0.07, 0.07, 0), to within 0.01 eV. Here k is in the reciprocal axes of the conventional cell."]}, "run_times": {"relaxation_and_ground_state": ["The learned potential PET-MAD, first guess at the structure, which DFT may not use (5 atoms): 9 s on 4 vCPUs (AMD EPYC).", "r²SCAN single point, 2 runs (5 atoms): 9 s (450 k-points) and 10 s (144 k-points, spin-polarised) on 4 vCPUs.", "r²SCAN relaxation (5 atoms, 144 k-points, 5 steps): 10 s on 4 vCPUs (AMD EPYC).", "r²SCAN single point with band energies, 2 runs (5 atoms, 144 k-points): 7 s (bands at 4 k-points) and 11 s (bands at 83 k-points) on 4 vCPUs (AMD EPYC).", "Together these used 3.7 vCPU-minutes."]}}